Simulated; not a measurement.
{"formula": "Sr3Pd2Cu", "space_group": "Pnma", "property": "relaxed structure and formation energy", "method": {"name": "r²SCAN", "program": "dft", "known_error": "On alloys and other crystals with few anions or none in our tests, it missed measured formation enthalpies by 0.05 eV per atom and volumes by 1.5% on average. Its competing phases and elements may have used any of our builds. Put on one zero, their energies agreed within 0.13 meV per atom in nine of ten, but about one magnetic run in fifty ended in another state."}, "notes": ["A learned potential took the relaxation's first steps, and DFT finished it. No distortion of lower symmetry was looked for, except any that an order of spins or orbitals brings, so the crystal may be unstable against one.", "The hull is built from a list of measured and predicted phases of these elements, in the same method. Most of those were relaxed by a learned potential and then loosely by DFT, which in a few left the potential's cell as it was.", "In our tests the cohesive energies of 22 transition metals missed by 0.4 eV per atom on average, and a compound carries its elements' errors in proportion.", "The states at the Fermi level are averaged over about 0.1 eV.", "A label such as Sr1 counts that element's sites, in the structure's order.", "The formation energy is relative to fcc Sr (ferromagnetic in r²SCAN, unlike the real metal; the moments lower that metal by about 8 meV per Sr atom), fcc Pd (ferromagnetic in r²SCAN, unlike the real metal; the moments lower that metal by about 10 meV per Pd atom) and fcc Cu.", "Our list of phases has no other structure of this formula, so none was compared."], "structure": {"cell": {"a": 12.252, "b": 4.384, "c": 12.415}, "sites": [["Sr", "4c", 0.0602, 0.25, 0.1241], ["Sr", "4c", 0.2049, 0.25, 0.8057], ["Sr", "4c", 0.3824, 0.25, 0.0557], ["Pd", "4c", 0.3011, 0.25, 0.486], ["Pd", "4c", 0.4673, 0.25, 0.8159], ["Cu", "4c", 0.1269, 0.25, 0.3689]], "relaxed_in": "r²SCAN", "before_relaxation": {"source": "a calculated one from the Alexandria database", "space_group": "Pnma", "cell": {"a": 12.32, "b": 4.458, "c": 12.361}, "sites": [["Sr", "4c", 0.0572, 0.25, 0.1245], ["Sr", "4c", 0.2076, 0.25, 0.8051], ["Sr", "4c", 0.3821, 0.25, 0.0569], ["Pd", "4c", 0.303, 0.25, 0.4895], ["Pd", "4c", 0.4694, 0.25, 0.8147], ["Cu", "4c", 0.1265, 0.25, 0.3711]]}}, "values": {"formation_energy_eV_per_atom": -0.433, "energy_above_hull_meV_per_atom": 18, "cohesive_energy_eV_per_atom": 3.35, "band_gap_eV": 0.0, "states_at_fermi_level_per_eV_per_atom": 0.52, "unenhanced_sommerfeld_coefficient_mJ_per_K2_per_mol_of_atoms": 1.23, "density_g_per_cm3": 5.37, "volume_Å3_per_atom": 27.79, "magnetic_order": "none", "dimensions_of_bonding": 3, "is_polar": false, "nearest_neighbours_Å": {"Pd–Cu": 2.56, "Sr–Cu": 3.11}, "neighbours": {"Sr1": "1 Cu at 3.15 Å, 5 Pd (2 at 3.25, 2 at 3.26 and 1 at 3.46 Å) and 5 Sr (2 at 4.01, 1 at 4.04 and 2 at 4.06 Å)", "Sr2": "2 Cu at 3.11 Å, 4 Pd (2 at 3.13, 1 at 3.22 and 1 at 3.28 Å) and 5 Sr (1 at 3.79, 2 at 3.95 and 2 at 4.01 Å)", "Sr3": "3 Cu (1 at 3.14 and 2 at 3.19 Å), 5 Pd (1 at 3.15, 2 at 3.26 and 2 at 3.28 Å) and 6 Sr at 3.79 to 4.04 Å", "Pd1": "1 Cu at 2.58 Å and 7 Sr (2 at 3.13, 4 at 3.26 and 1 at 3.46 Å)", "Pd2": "2 Cu at 2.56 Å (118° apart) and 7 Sr at 3.15 to 3.28 Å", "Cu": "3 Pd (2 at 2.56 and 1 at 2.58 Å) and 6 Sr at 3.11 to 3.19 Å"}, "lowest_mixture_of_other_formulas": [{"formula": "Sr3Pd2", "space_group": "R-3", "share_of_atoms": 0.769, "formation_energy_eV_per_atom": -0.538, "structure_is_by_analogy": true}, {"formula": "SrCu13", "space_group": "Fm-3c", "share_of_atoms": 0.179, "formation_energy_eV_per_atom": -0.031, "structure_is_by_analogy": true}, {"formula": "SrPd", "space_group": "Cmcm", "share_of_atoms": 0.051, "formation_energy_eV_per_atom": -0.606, "structure_is_from": "the Materials Project"}], "energy_above_that_mixture_meV_per_atom": 18}, "notes_on_the_results": {"notes": ["The relaxed crystal is itself among the listed phases, one from Alexandria.", "No lower state came from starting with parallel or opposed spins."]}, "run_times": {"relaxation_and_ground_state": ["The learned potential PET-MAD, first guess at the structure, which DFT may not use (24 atoms): 15 s on 4 vCPUs (Intel Xeon).", "r²SCAN single point, 9 runs (24 atoms): from 19 s (48 k-points, light settings) to 2.4 min (48 k-points, spin-polarised, light settings) on 4 vCPUs, summing to 13 min.", "r²SCAN single point, 4 runs (spin-polarised, light settings): from 25 s (24 atoms, 48 k-points) to 54 s (48 atoms, 24 k-points) on 16 vCPUs, summing to 2.5 min.", "r²SCAN relaxation (24 atoms, 81 k-points, 4 steps): 1.7 min on 4 vCPUs (Intel Xeon 6975P-C).", "r²SCAN single point with band energies (24 atoms, 84 k-points, bands at 74 k-points): 30 s on 16 vCPUs (AMD EPYC).", "Together these used 1.8 vCPU-hours."]}}